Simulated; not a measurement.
{"formula": "Ba2Cu2FeO6", "space_group": "C2/m", "property": "magnetic ordering temperature, exchange couplings and magnons", "method": {"name": "r²SCAN linear response, with a classical Monte Carlo", "program": "The DFT code and UppASD 6.0.2"}, "notes": ["The spins are turned slightly, with all the electrons free to relax, and the energy is mapped on E = −Σ J e·e over pairs of unit vectors, so a positive J favours parallel spins.", "The response leaves out the U with which the crystal was relaxed.", "The Curie–Weiss temperature is much rougher than an ordering temperature, and can have the wrong sign where couplings compete.", "A coupling's neighbours are the number of such pairs that an atom of its first site has, on average.", "The remaining notes are on the crystal's structure and ground state.", "r²SCAN+U can choose the wrong magnetic order, or give one to a crystal that really has none.", "With a U, an order of the d orbitals can distort a crystal far more than it really does."], "caution": "Some of these results are doubtful; see the notes after them.", "structure": {"cell": {"a": 10.198, "b": 5.725, "c": 6.695, "beta": 128.44}, "sites": [["Ba", "4i", 0.236, 0, 0.6752], ["Cu", "4i", 0.4047, 0, 0.249], ["Fe", "2a", 0, 0, 0], ["O", "4i", 0.2407, 0, 0.2824], ["O", "8j", 0.0165, 0.2374, 0.8007]], "relaxed_in": "r²SCAN+U (U = 3 eV on Cu and 2.5 eV on Fe)", "starting_structure": "a calculated one from the Alexandria database"}, "values": {"curie_temperature_K": 282, "mean_field_temperature_K": 350, "curie_weiss_temperature_K": 350, "model_keeps_the_order": true, "magnon_bandwidth_meV": 127, "spin_wave_stiffness_meV_Å2": 596, "exchange_stiffness_pJ_per_m": 3.1, "mean_spins_with_what_they_induce_μB": {"Fe": 2.0}, "chief_couplings": [{"pair": "Fe–Fe", "distance_Å": 5.73, "neighbours": 2, "J_meV": 9.5}, {"pair": "Fe–Fe", "distance_Å": 5.85, "neighbours": 4, "J_meV": 10.2}, {"pair": "Fe–Fe", "distance_Å": 6.05, "neighbours": 4, "J_meV": 4.4}, {"pair": "Fe–Fe", "distance_Å": 8.0, "neighbours": 2, "J_meV": 1.2}, {"pair": "Fe–Fe", "distance_Å": 9.99, "neighbours": 4, "J_meV": 0.8}, {"pair": "Fe–Fe", "distance_Å": 11.45, "neighbours": 2, "J_meV": 0.9}, {"pair": "Fe–Fe", "distance_Å": 11.69, "neighbours": 4, "J_meV": 0.7}]}, "ground_state": {"method": "r²SCAN+U", "program": "dft", "energy_above_hull_meV_per_atom": 148, "magnetic_order": "ferrimagnetic"}, "notes_on_the_results": {"notes": ["An oxide or a halide without a gap is often a false metal, whose couplings can be far from the real crystal's.", "In this calculation it is a metal. The moment on Cu (0.47 μB) counts as induced, and not as a spin. Induced moments are by Hirshfeld's partitioning.", "All of one atom's couplings add up to: Fe +90.4 meV. The model fades them out between 12 and 24 Å, and each sum is of the faded ones, though the chief couplings are given whole.", "In the model this order is stable against every small turn, so no spiral, canting or other order lies lower.", "The magnons are from linear spin-wave theory without anisotropy. Their stiffness is the geometric mean of three principal values that run from 300 to 880 meV Å². The higher magnons would be broadened by the electrons' spin flips.", "The response is on a k-mesh of 600 points, with a smearing of 0.1 eV.", "A metal's distant couplings converge slowly. In our test on 142 metals of up to 16 atoms, by the force theorem, a k-mesh 1.5 times as fine, with the couplings faded out by 36 Å, changed the mean-field temperature by a median 1%. It changed those stiffnesses and magnon speeds that we would give as values by a median 3%, and one in ten by over 14%, and it reversed the order's stability against small turns in 9 of the metals.", "The remaining notes are on the crystal's structure and ground state.", "The crystal's relaxation began in space group R-3m with 11 atoms in the primitive cell, and didn't keep that symmetry.", "The crystal comes out as a metal with its U, which suits insulators: a U favours moments, and an order of charges or orbitals that would open a gap can be missed."]}, "run_times": {"this_property": ["r²SCAN single point (11 atoms, 100 k-points, spin-polarised, light settings): 29 s on 4 vCPUs (AMD EPYC).", "r²SCAN single point with exchange couplings (11 atoms, 600 k-points, spin-polarised): 8.0 min on 8 vCPUs (Intel Xeon).", "UppASD, classical Heisenberg Monte Carlo temperature scan with the model's ground state and spin waves (1 spin and 188 couplings per cell, supercells of some thousands of spins): 2.6 min on 2 vCPUs (AMD EPYC).", "Together these used 71 vCPU-minutes."]}}